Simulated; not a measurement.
{"material": "amorphous Si₈₄H₈N₈ at 2.337 g/cm³", "nominal_atomic_percent": {"H": 8.0, "N": 8.0, "Si": 84.0}, "how_its_cells_were_made": "Learned potentials (NEPs) cooled 6 melts of about 106 atoms (starting temperature 2300 to 3200 K) at 5 to 28 K/ps, at the stated density. Of several coolings of each, the amorphous one of lowest energy was annealed by the learned potential PET-MAD. The amorphous ones were 4 from NEP89 and 2 from the NEP fitted to PBEsol. VASP, in r²SCAN+rVV10 without spin, then relaxed each glass's atoms at 0 K. Springs hindered gas molecules from forming while it was hot. The density is an input. So fast a quench leaves far more dangling bonds than a real film has, and the composition may really crystallise or unmix.", "cell": "Number 3 of 6. One cell's values scatter about the glass's.", "atoms_in_the_cell": {"H": 8, "N": 8, "Si": 87}, "structure": {"method": "A learned potential's quench, last relaxed in r²SCAN+rVV10 by our DFT code.", "cubic_cell_side_angstrom": 12.213, "positions_angstrom": {"H": [[4.22, 9.19, 7.04], [0.59, 7.91, 0.82], [0.0, 4.08, 5.02], [6.6, 8.09, 7.45], [4.9, 6.79, 8.37], [9.53, 6.56, 9.82], [7.89, 7.1, 10.77], [0.32, 2.25, 4.72]], "N": [[3.4, 2.94, 4.25], [4.73, 4.18, 2.16], [7.19, 5.74, 8.81], [4.08, 5.66, 4.7], [9.34, 2.87, 3.53], [2.23, 5.27, 2.8], [5.98, 10.39, 10.91], [7.24, 5.47, 1.59]], "Si": [[7.32, 11.95, 5.7], [6.54, 4.72, 7.5], [6.26, 11.6, 1.79], [0.81, 6.24, 10.54], [3.64, 4.51, 3.51], [1.06, 8.73, 3.13], [9.74, 7.46, 1.03], [0.43, 4.15, 7.68], [9.08, 3.94, 11.42], [1.91, 2.29, 1.26], [1.68, 9.57, 9.56], [10.44, 9.08, 8.59], [7.85, 7.97, 11.99], [6.71, 11.27, 7.83], [0.77, 3.99, 9.97], [10.42, 6.31, 6.12], [0.67, 11.59, 5.7], [5.88, 1.55, 11.06], [7.31, 5.17, 5.21], [3.0, 3.23, 9.47], [1.16, 6.39, 3.64], [8.13, 0.71, 1.51], [8.81, 5.31, 9.42], [5.19, 7.89, 2.66], [10.33, 10.01, 4.02], [11.02, 0.5, 6.77], [6.96, 0.99, 9.11], [7.41, 2.56, 0.28], [4.06, 2.37, 5.78], [3.28, 8.77, 3.91], [4.71, 10.09, 8.13], [8.54, 7.14, 5.07], [2.29, 5.74, 7.27], [1.85, 0.65, 11.85], [4.65, 3.49, 11.01], [2.84, 1.61, 3.24], [8.5, 10.22, 8.86], [2.86, 11.41, 8.48], [0.91, 1.77, 7.53], [8.96, 11.79, 11.9], [7.64, 3.25, 3.94], [6.18, 6.68, 0.87], [5.91, 6.81, 9.49], [6.46, 3.94, 2.0], [3.14, 11.11, 0.52], [9.53, 12.0, 5.03], [6.19, 10.16, 4.88], [6.42, 1.85, 5.43], [4.08, 4.13, 7.49], [5.12, 9.07, 10.14], [2.8, 6.78, 5.23], [11.79, 0.78, 12.12], [1.91, 5.19, 1.09], [5.27, 11.63, 11.91], [9.22, 0.69, 9.76], [6.83, 9.53, 2.75], [10.29, 4.14, 2.74], [10.3, 4.54, 7.68], [9.7, 2.26, 7.77], [7.68, 10.09, 11.06], [2.75, 6.77, 11.8], [11.8, 7.97, 7.04], [4.07, 11.88, 2.68], [0.05, 9.36, 5.19], [4.9, 5.81, 11.29], [3.94, 10.82, 4.79], [3.67, 3.68, 0.82], [1.32, 7.43, 8.58], [12.2, 3.73, 1.19], [11.3, 2.99, 11.37], [11.51, 5.24, 4.37], [11.76, 7.56, 12.0], [0.78, 0.99, 4.05], [2.73, 0.26, 6.38], [7.36, 2.53, 7.45], [11.72, 10.41, 2.16], [2.12, 1.1, 9.55], [8.96, 5.3, 1.18], [11.68, 0.57, 2.24], [5.59, 6.52, 4.55], [11.71, 9.37, 10.5], [3.08, 9.07, 11.41], [8.92, 8.41, 3.1], [11.0, 10.8, 12.15], [10.7, 11.46, 8.69], [6.6, 8.15, 5.96], [9.63, 1.17, 3.18]]}}, "density": {"method": "It's an input.", "g_per_cm3": 2.34}, "pressure": {"method": "The static pressure at that density, in r²SCAN+rVV10 by our DFT code.", "known_error": "It was within 1.5 GPa of VASP's in 19 films. It depends on the quench, and isn't a prediction of a deposited film's stress.", "gpa": 1.1}, "thermal_conductivity": {"method": "Calculated by the harmonic theory of Allen and Feldman, in r²SCAN+rVV10 without spin, by our plane-wave PAW DFT code. That relaxed the cell's atoms again at its volume, to 0.003 eV/Å, and found its force constants by perturbation theory, at 500 eV and the k-point (¼, ¼, ¼). They were interpolated to 4×4×4 wavevectors. The long-ranged forces of the Born charges are left out in this cell, where the filled and empty levels at that k-point, which may be a defect's, lie within 0.5 eV, and the levels there are smeared by 0.05 eV. A mode's diffusivity sums its couplings to the others by the heat flux, and we gave that sum's delta function a Gaussian's standard deviation of 1.2 meV, which is four spacings of the lower half of the modes. The modes have Bose–Einstein statistics, and the structure is frozen at every temperature. Anharmonicity, the long free paths of sound waves, any electrons' heat and a film's interfaces are left out.", "known_error": "It failed its check, and can read far too low. For 17 films of silicon nitride, silicon and carbon at room temperature, it gave a median 0.7 of the measured value, and 0.4 to 1.0 for eight in ten. It told them apart no better than one constant does. Hydrogenated silicon came out at a third of the measured value, and a bulk diamond-like carbon at under a tenth. Three carbon films read 0.8 to 1.5 at room temperature, and 0.4 to 0.9 at 100 K.", "cautions": ["Some of these results are doubtful; see the notes after them."], "at_300_k_w_per_m_k": 0.715, "along_x_y_and_z_at_300_k_w_per_m_k": [0.723, 0.78, 0.642], "by_temperature_w_per_m_k": {"100 K": 0.43, "150 K": 0.563, "200 K": 0.64, "250 K": 0.686, "300 K": 0.715, "400 K": 0.747, "500 K": 0.764, "600 K": 0.773}, "notes_on_the_results": {"cautions": ["In this cell, halving or doubling the Gaussian changes the value at 300 K by 11%.", "In this cell, halving or doubling the Gaussian changes the value at 100 K by 18%."]}}, "run_times": ["r²SCAN+rVV10 relaxation, perturbation theory and Allen–Feldman sums in our DFT code (103 atoms): 752 s on 16 vCPUs (AMD EPYC)."]}